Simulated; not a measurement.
{"formula": "Ba3AgIn3", "space_group": "C2/m", "property": "plasma frequency and Fermi velocity", "method": {"name": "r²SCAN", "program": "The DFT code and BoltzTraP2 26.3.1", "known_error": "In our tests on 28 metals, its plasma frequencies missed the measured ones by 13% in the median and were mostly too high, most of all in the magnets Fe and FeSn, at 1.7 and 2.6 times the measured."}, "notes": ["BoltzTraP2 interpolated the bands from 2378 irreducible k-points. The sums over the Fermi surface are at 300 K, without spin–orbit coupling. The plasma frequency is Drude's, unscreened. All electrons are taken to have one mean free path λ, which isn't calculated. Correlations that make electrons heavier are left out."], "values": {"plasma_frequency_eV": 1.89, "rms_fermi_velocity_1e5_m_per_s": 2.25, "resistivity_times_mean_free_path_1e-16_ohm_m2": 35.0, "lowest_plasma_frequency_eV": 1.67, "highest_plasma_frequency_eV": 2.06, "resistivity_times_mean_free_path_along_best_axis_1e-16_ohm_m2": 30.1, "resistivity_times_mean_free_path_along_worst_axis_1e-16_ohm_m2": 42.0}, "structure": {"cell": {"a": 12.067, "b": 5.291, "c": 17.013, "beta": 109.3}, "sites": [["Ba", "4i", 0.0249, 0, 0.2645], ["Ba", "4i", 0.1801, 0, 0.5744], ["Ba", "4i", 0.3419, 0, 0.8872], ["Ag", "4i", 0.352, 0, 0.1005], ["In", "4i", 0.0948, 0, 0.9591], ["In", "4i", 0.3224, 0, 0.2635], ["In", "4i", 0.4803, 0, 0.5813]], "relaxed_in": "r²SCAN", "starting_structure": "a calculated one from the Alexandria database"}, "ground_state": {"method": "r²SCAN", "program": "dft", "energy_above_hull_meV_per_atom": 66, "magnetic_order": "none"}, "notes_on_the_results": {"notes": ["The plasma frequency is 2.06 eV along b, 1.91 normal to the ab plane and 1.67 along a, with a root mean square of 1.89. On their own k-mesh, these sums have 0.98 states per eV and atom at the Fermi level.", "The resistivity times λ is 30.1 × 10⁻¹⁶ Ω m² along b, 35.0 normal to the ab plane and 42.0 along a, with a harmonic mean of 35.0."]}, "run_times": {"this_property": ["r²SCAN single point with band energies, 10 runs (14 atoms, 120 k-points): from 9 s (bands at 43 k-points) to 2.7 min (bands at 1,189 k-points) on 16 vCPUs, summing to 11 min.", "BoltzTraP2, band interpolation and Boltzmann transport, 5 runs (14 atoms): from 2 s (9 bands, 43 irreducible k-points) to 27 s (10 bands, 2,378 irreducible k-points) on 4 vCPUs (AMD EPYC), summing to 40 s.", "Together these used 3.0 vCPU-hours."]}}